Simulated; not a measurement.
{"formula": "Ti6Ge2Sb", "space_group": "P-62m", "property": "electric field gradients and quadrupole couplings", "method": {"name": "r²SCAN", "program": "dft", "known_error": "In our tests on 74 crystals, 83 quadrupole couplings of various elements lay typically 10% from the measured ones, and within 25% four times in five, though small ones can be far off."}, "notes": ["The gradients are for atoms at rest. Vzz is the tensor's principal value of largest size. A coupling is the size of eQVzz/h, for the isotope's tabulated quadrupole moment Q (Stone, IAEA, INDC(NDS)-0833, 2021). A site's number counts its element's sites in the structure's order.", "Spin–orbit coupling is left out, which can move the gradients at and beside Sb. In our tests it moved some heavy elements' by next to nothing, and Bi's in Bi₂Se₃ by over half."], "caution": "Some of these results are doubtful; see the notes after them.", "structure": {"cell": {"a": 7.029, "c": 3.618}, "sites": [["Ti", "3f", 0.2744, 0, 0], ["Ti", "3g", 0.5895, 0, 0.5], ["Ge", "2c", "1/3", "2/3", 0], ["Sb", "1b", 0, 0, 0.5]], "relaxed_in": "r²SCAN", "starting_structure": "a guess, made by putting other elements into a known structure and scaling its cell"}, "values": {"sites": {"Ti1": {"Vzz_1e21_V_per_m2": -0.85, "asymmetry": 0.91, "isotope": "49Ti", "quadrupole_coupling_size_MHz": 5.09, "highest_NQR_line_MHz": 0.993}, "Ti2": {"Vzz_1e21_V_per_m2": 2.5, "asymmetry": 0.62, "isotope": "49Ti", "quadrupole_coupling_size_MHz": 14.9, "highest_NQR_line_MHz": 3.07}, "Ge": {"Vzz_1e21_V_per_m2": 7.86, "asymmetry": 0.0, "isotope": "73Ge", "quadrupole_coupling_size_MHz": 37.2, "highest_NQR_line_MHz": 6.21}, "Sb": {"Vzz_1e21_V_per_m2": -6.51, "asymmetry": 0.0, "Vzz_axis": "along c", "isotope": "121Sb", "quadrupole_coupling_size_MHz": 85.4, "highest_NQR_line_MHz": 25.6}}}, "ground_state": {"method": "r²SCAN", "program": "dft", "energy_above_hull_meV_per_atom": 81, "magnetic_order": "none"}, "notes_on_the_results": {"notes": ["By Löwdin's projections, Sb's p orbital along the axis of Vzz holds 1.27 electrons, and the two across it 1.30 each on average. These counts move charge from anions to cations, so they compare only between sites with like neighbours, and to about 0.03 electron. In our tests an imbalance of under 0.2 electron followed the gradient poorly.", "At Ti1, Ti2 and Ge, a coarser mesh of k-points may change the gradient by up to a quarter, or by 0.04 × 10²¹ V/m² where it is small.", "Where the asymmetry is near 1, Vzz's sign and axis say little."]}, "run_times": {"this_property": ["r²SCAN single point with electric field gradients (9 atoms, 3,312 k-points): 24 s on 16 vCPUs (AMD EPYC).", "r²SCAN single point with electric field gradients (9 atoms, 1,458 k-points): 40 s on 4 vCPUs (AMD EPYC).", "r²SCAN single point (9 atoms, 686 k-points): 31 s on 4 vCPUs (AMD EPYC).", "Together these used 11 vCPU-minutes."]}}